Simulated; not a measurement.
{"formula": "Ca2Zn2As3", "space_group": "C2/m", "property": "Seebeck coefficient against doping and temperature", "of": {"carriers": "electrons"}, "method": {"name": "Boltzmann equation at a constant relaxation time, on HSE06's bands with spin–orbit coupling, as our own script fitted them to its levels and r²SCAN's", "program": "The DFT code and BoltzTraP2 26.3.1", "known_error": "In our tests on 16 doped crystals with gaps under 1 eV in r²SCAN, it missed 66 measured coefficients by 20 μV/K in the median, and nine in ten by under 70."}, "notes": ["BoltzTraP2 interpolated the bands from 276 k-points that symmetry leaves distinct, and misses further points near the edges by about 1 meV.", "Each mass is that of one parabolic band with as many electrons and the same conductivity or Seebeck coefficient. Those are of the electrons alone, and count the undoped crystal's own among them.", "The values without an axis are for grains of all orientations side by side. In so low a symmetry the axes are the conductivity's principal ones, which are found anew at each doping and temperature.", "While one sign of carrier conducts, the coefficient depends on how the relaxation time changes with energy, and not on its length. The second set of values has scattering in proportion to the density of states, which in doped crystals missed measurements by more, nearly always falling short, and sometimes had the wrong sign.", "The highest power factor is sought among the dopings of 10¹⁷ to 10²¹ per cm³ that give the coefficient the carriers' own sign, and leave the Fermi level within 0.5 eV of the gap.", "Doping only moves the Fermi level in the static crystal's bands, which is crude at 10²¹ per cm³. Phonon drag and polarons are left out, and whether the crystal can be so doped or so heated isn't calculated."], "caution": "Some of these results are doubtful; see the notes after them.", "values": {"net_doping_per_cm3": [1e+18, 1e+19, 1e+20, 1e+21], "seebeck_coefficient_microvolt_per_K": {"300 K": [-432, -247, -101, -12], "600 K": [-541, -346, -164, -32], "900 K": [-307, -394, -209, -57]}, "seebeck_coefficient_with_scattering_by_density_of_states_microvolt_per_K": {"300 K": [-328, -147, -52, 15], "600 K": [-453, -260, -99, 22], "900 K": [-270, -319, -141, 7]}, "seebeck_coefficient_by_axis_microvolt_per_K": {"best conducting": {"300 K": [-437, -251, -101, -13], "600 K": [-544, -349, -167, -34], "900 K": [-208, -394, -212, -59]}, "second": {"300 K": [-431, -246, -102, -9], "600 K": [-541, -346, -163, -28], "900 K": [-435, -394, -206, -51]}, "third": {"300 K": [-415, -232, -95, -12], "600 K": [-530, -335, -158, -50], "900 K": [-367, -391, -208, -81]}}, "conductivity_over_relaxation_time_1e18_per_ohm_m_s": {"300 K": [0.097, 0.92, 7.2, 29], "600 K": [0.071, 0.7, 6.1, 28], "900 K": [0.09, 0.54, 4.9, 25]}, "conductivity_over_relaxation_time_by_axis_1e18_per_ohm_m_s": {"best conducting": {"300 K": [0.14, 1.3, 11, 47], "600 K": [0.1, 1.0, 8.9, 43], "900 K": [0.15, 0.8, 7.2, 39]}, "second": {"300 K": [0.13, 1.2, 9.6, 36], "600 K": [0.093, 0.92, 8.0, 34], "900 K": [0.1, 0.7, 6.3, 31]}, "third": {"300 K": [0.026, 0.23, 1.6, 5.2], "600 K": [0.017, 0.16, 1.3, 5.7], "900 K": [0.019, 0.12, 1.1, 5.7]}}, "undoped_seebeck_coefficient_microvolt_per_K": {"600 K": -23, "900 K": 34}, "undoped_seebeck_coefficient_with_scattering_by_density_of_states_microvolt_per_K": {"600 K": -141, "900 K": 27}, "undoped_seebeck_coefficient_by_axis_microvolt_per_K": {"best conducting": {"600 K": 166, "900 K": 164}, "second": {"600 K": -336, "900 K": -197}, "third": {"600 K": -244, "900 K": -118}}, "undoped_conductivity_over_relaxation_time_1e18_per_ohm_m_s": {"600 K": 0.0033, "900 K": 0.074}, "undoped_conductivity_over_relaxation_time_by_axis_1e18_per_ohm_m_s": {"best conducting": {"600 K": 0.0061, "900 K": 0.14}, "second": {"600 K": 0.0032, "900 K": 0.068}, "third": {"600 K": 0.00066, "900 K": 0.014}}, "undoped_carriers_of_each_sign_per_cm3": {"600 K": 2.4e+16, "900 K": 6.4e+17}, "fermi_level_above_the_conduction_band_bottom_eV": {"300 K": [-0.06, 0.01, 0.1, 0.34], "600 K": [-0.19, -0.07, 0.07, 0.33], "900 K": [-0.34, -0.18, 0.02, 0.3]}, "conductivity_mass_in_electron_masses": {"300 K": [0.29, 0.31, 0.39, 0.96], "600 K": [0.4, 0.4, 0.46, 1.0], "900 K": [0.52, 0.53, 0.58, 1.1]}, "seebeck_mass_in_electron_masses": {"300 K": [0.62, 0.66, 0.79, 0.39], "600 K": [0.73, 0.74, 0.75, 0.54], "900 K": [0.75, 0.75, 0.75, 0.64]}, "highest_power_factor_over_relaxation_time_1e10_W_per_m_K2_s": {"300 K": 8.0, "600 K": 16, "900 K": 22}, "doping_at_that_power_factor_per_cm3": {"300 K": 5e+19, "600 K": 1e+20, "900 K": 2e+20}, "seebeck_coefficient_at_that_power_factor_microvolt_per_K": {"300 K": -136, "600 K": -167, "900 K": -177}, "gap_of_these_bands_eV": 0.8}, "structure": {"cell": {"a": 15.58, "b": 4.171, "c": 11.551, "beta": 125.96}, "sites": [["Ca", "4i", 0.1076, 0, 0.4535], ["Ca", "4i", 0.234, 0, 0.8345], ["Zn", "4i", 0.0888, 0, 0.1552], ["Zn", "4i", 0.4579, 0, 0.1871], ["As", "4i", 0.1176, 0, 0.9643], ["As", "4i", 0.3443, 0, 0.6934], ["As", "4i", 0.4187, 0, 0.3747]], "relaxed_in": "r²SCAN", "starting_structure": "a calculated one, made by putting other elements into a structure from the Materials Project or the Crystallography Open Database and relaxing it with the learned potential PET-OMat"}, "ground_state": {"method": "r²SCAN", "program": "dft", "energy_above_hull_meV_per_atom": 8, "magnetic_order": "none"}, "notes_on_the_results": {"notes": ["The bands are r²SCAN's, corrected by a fit to HSE06's own levels at 41 k-points. Near the edges the fit misses a point that is left out of it by about 7 meV, on average.", "The bands have a gap of 0.80 eV, against a gap of 0.50 eV in r²SCAN with spin–orbit coupling. HSE06 was made self-consistent on a thin k-mesh, which can widen a narrow gap by about 0.05 eV.", "Within 0.3 eV of their bottom, the conduction bands have minima at a point near k = (0.19, 0, 0.2) (2 valleys) and at the zone-boundary point k = (1, 0, 0) (one valley, 0.26 eV higher). Here k is in the reciprocal axes of the conventional cell. Valleys with a barrier of under 15 meV between them count as one.", "The undoped crystal's own electrons and holes change the coefficient by 10 μV/K or more up to 10¹⁸ per cm³ at 900 K, and the second set's often at heavier doping and lower temperature too. Those values hang on the gap, and on giving electrons and holes the same relaxation time.", "The undoped values hang on the gap, and the coefficient above all on the assumption that electrons and holes have the same relaxation time. At 600 K they hold only for a perfect crystal, since a real one's defects can outnumber so few carriers. At 300 K the gap is too wide for the sums to give them.", "The remaining notes are on the crystal's structure and ground state.", "In r²SCAN, a gap as narrow as this crystal's is often half the real one, or less."]}, "run_times": {"this_property": ["r²SCAN+SOC single point with band energies, 7 runs (14 atoms, 81 k-points): from 14 s (bands at 6 k-points) to 87 s (bands at 61 k-points) on 16 vCPUs, summing to 6.1 min.", "Gaussian-process model of a hybrid's correction to the bands, 3 runs: 1 s each on 4 vCPUs (Intel Xeon), summing to 3 s.", "HSE06+SOC single point with band energies, 5 runs (14 atoms, 24 k-points, bands at 6 k-points, light settings): 2.1 to 3.2 min each on 32 vCPUs (Intel Xeon), summing to 13 min.", "BoltzTraP2, band interpolation and Boltzmann transport (14 atoms, 8 bands, 276 irreducible k-points): 4 s on 4 vCPUs (Intel Xeon).", "BoltzTraP2, band interpolation and search for valleys (14 atoms, 8 bands, 276 irreducible k-points): 3 s on 4 vCPUs (Intel Xeon).", "Together these used 8.7 vCPU-hours."]}}